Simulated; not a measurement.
{"formula": "Ni(N2H4)3(NO3)2", "space_group": "P-3c1", "property": "infrared spectrum", "method": {"name": "r²SCAN+rVV10, from the harmonic vibrations at Γ and the Born charges, with those charges from Berry phases, and with the electronic permittivity in HSE06", "program": "dft", "known_error": "In our tests of r²SCAN on 200 measured infrared and Raman lines of 41 crystals, half of the frequencies were within 1.6% and nine in ten within 7%, soft ones worst, but no intensity was compared with a measurement; none of those tests was on a magnet."}, "notes": ["In our tests HSE06's electronic permittivity was 5% below the measured one in MnO, and 7 to 25% below PBEsol+U's in four oxides.", "By symmetry, the optical modes are 13A1g + 26Eg, seen in Raman spectra alone; 13A2u + 27Eu, seen in infrared spectra alone; and 14A1u + 13A2g, seen in neither.", "Only a few kinds of bond are examined in naming a mode's motion, so it may also stretch others.", "The lines are at their harmonic, transverse frequencies. Stability away from Γ wasn't calculated. Intensities are areas, averaged over directions and for a mole of the formula as it's written. A relative one has the largest as 100, and is null where symmetry forbids the line. Brackets give the direction of the field that is absorbed. Only the main shares of the kinetic energy are given.", "Harmonic stretches of bonds to H lie several per cent above the real ones.", "The remaining notes are on the crystal's structure and ground state.", "Without a U, the gap in r²SCAN+rVV10 of a compound with moments on an open d shell can be several times too narrow.", "r²SCAN+rVV10 can choose the wrong magnetic order, or give one to a crystal that really has none."], "caution": "Some of these results are doubtful; see the notes after them.", "structure": {"cell": {"a": 8.02, "c": 7.428}, "sites": [["Ni", "2b", 0, 0, 0], ["O", "12g", 0.1581, 0.5411, 0.1243], ["N", "4d", "1/3", "2/3", 0.1239], ["N", "12g", 0.0461, 0.2367, 0.8378], ["H", "12g", 0.006, 0.3254, 0.8999], ["H", "12g", 0.1346, 0.3238, 0.3111]], "relaxed_in": "r²SCAN+rVV10", "starting_structure": "a measured one from the Crystallography Open Database"}, "values": {"infrared_active_lines": 40, "strongest_line_cm-1": 1370, "its_intensity_km_per_mol": 2172, "total_intensity_km_per_mol": 9419, "highest_polar_longitudinal_frequency_cm-1": 3452, "lines": [{"frequency_cm-1": 73, "symmetry": "Eu (⊥ c)", "relative_intensity": 1, "raman_active": false, "kinetic_energy": "O 96%", "motion": "turns NO₃ groups"}, {"frequency_cm-1": 76, "symmetry": "Eg", "relative_intensity": null, "raman_active": true, "kinetic_energy": "O 78%, N 20%", "motion": "shifts NO₃ groups"}, {"frequency_cm-1": 81, "symmetry": "A2g", "relative_intensity": null, "raman_active": false, "kinetic_energy": "N 49%, O 42%"}, {"frequency_cm-1": 103, "symmetry": "A2u (∥ c)", "relative_intensity": 4, "raman_active": false, "kinetic_energy": "O 42%, N 32%, Ni 22%"}, {"frequency_cm-1": 109, "symmetry": "Eg", "relative_intensity": null, "raman_active": true, "kinetic_energy": "O 93%", "motion": "turns NO₃ groups"}, {"frequency_cm-1": 109, "symmetry": "A1u", "relative_intensity": null, "raman_active": false, "kinetic_energy": "O 77%, N 23%", "motion": "shifts NO₃ groups"}, {"frequency_cm-1": 112, "symmetry": "Eu (⊥ c)", "relative_intensity": 0, "raman_active": false, "kinetic_energy": "O 89%"}, {"frequency_cm-1": 122, "symmetry": "A1g", "relative_intensity": null, "raman_active": true, "kinetic_energy": "O 78%, N 22%", "motion": "shifts NO₃ groups"}, {"frequency_cm-1": 130, "symmetry": "Eu (⊥ c)", "relative_intensity": 0, "raman_active": false, "kinetic_energy": "O 81%, N 15%"}, {"frequency_cm-1": 136, "symmetry": "Eg", "relative_intensity": null, "raman_active": true, "kinetic_energy": "O 77%, N 22%", "motion": "shifts NO₃ groups"}, {"frequency_cm-1": 139, "symmetry": "Eg", "relative_intensity": null, "raman_active": true, "kinetic_energy": "O 83%", "motion": "turns NO₃ groups"}, {"frequency_cm-1": 139, "symmetry": "Eu (⊥ c)", "relative_intensity": 9, "raman_active": false, "kinetic_energy": "Ni 38%, O 36%, N 23%"}, {"frequency_cm-1": 141, "symmetry": "A2g", "relative_intensity": null, "raman_active": false, "kinetic_energy": "N 54%, O 36%"}, {"frequency_cm-1": 145, "symmetry": "Eu (⊥ c)", "relative_intensity": 1, "raman_active": false, "kinetic_energy": "Ni 64%, N 20%"}, {"frequency_cm-1": 153, "symmetry": "A1u", "relative_intensity": null, "raman_active": false, "kinetic_energy": "O 96%", "motion": "turns NO₃ groups"}, {"frequency_cm-1": 154, "symmetry": "A1g", "relative_intensity": null, "raman_active": true, "kinetic_energy": "O 96%", "motion": "turns NO₃ groups"}, {"frequency_cm-1": 157, "symmetry": "A2u (∥ c)", "relative_intensity": 0, "raman_active": false, "kinetic_energy": "O 94%", "motion": "turns NO₃ groups"}, {"frequency_cm-1": 158, "symmetry": "A2g", "relative_intensity": null, "raman_active": false, "kinetic_energy": "O 98%", "motion": "turns NO₃ groups"}, {"frequency_cm-1": 179, "symmetry": "Eg", "relative_intensity": null, "raman_active": true, "kinetic_energy": "N 71%, H 17%", "motion": "shifts N₂H₄ groups"}, {"frequency_cm-1": 192, "symmetry": "A2u (∥ c)", "relative_intensity": 0, "raman_active": false, "kinetic_energy": "N 71%, H 21%", "motion": "shifts N₂H₄ groups"}, {"frequency_cm-1": 221, "symmetry": "A1u", "relative_intensity": null, "raman_active": false, "kinetic_energy": "Ni 87%"}, {"frequency_cm-1": 234, "symmetry": "Eu (⊥ c)", "relative_intensity": 4, "raman_active": false, "kinetic_energy": "N 60%, H 19%, Ni 18%", "motion": "shifts N₂H₄ groups"}, {"frequency_cm-1": 243, "symmetry": "Eg", "relative_intensity": null, "raman_active": true, "kinetic_energy": "N 77%, H 15%", "motion": "shifts N₂H₄ groups"}, {"frequency_cm-1": 255, "symmetry": "Eu (⊥ c)", "relative_intensity": 3, "raman_active": false, "kinetic_energy": "N 61%, H 28%"}, {"frequency_cm-1": 278, "symmetry": "Eg", "relative_intensity": null, "raman_active": true, "kinetic_energy": "N 73%, H 25%"}, {"frequency_cm-1": 283, "symmetry": "A1g", "relative_intensity": null, "raman_active": true, "kinetic_energy": "N 67%, H 28%", "motion": "turns N₂H₄ groups"}, {"frequency_cm-1": 300, "symmetry": "A2u (∥ c)", "relative_intensity": 0, "raman_active": false, "kinetic_energy": "Ni 53%, N 36%", "motion": "stretches Ni–N"}, {"frequency_cm-1": 302, "symmetry": "A1u", "relative_intensity": null, "raman_active": false, "kinetic_energy": "N 63%, H 33%", "motion": "turns N₂H₄ groups"}, {"frequency_cm-1": 311, "symmetry": "Eu (⊥ c)", "relative_intensity": 0, "raman_active": false, "kinetic_energy": "N 81%, H 16%", "motion": "shifts N₂H₄ groups"}, {"frequency_cm-1": 311, "symmetry": "Eg", "relative_intensity": null, "raman_active": true, "kinetic_energy": "N 79%, H 19%", "motion": "shifts N₂H₄ groups"}, {"frequency_cm-1": 312, "symmetry": "A2g", "relative_intensity": null, "raman_active": false, "kinetic_energy": "N 84%, H 16%", "motion": "shifts N₂H₄ groups"}, {"frequency_cm-1": 363, "symmetry": "A1u", "relative_intensity": null, "raman_active": false, "kinetic_energy": "N 77%", "motion": "shifts N₂H₄ groups"}, {"frequency_cm-1": 365, "symmetry": "Eg", "relative_intensity": null, "raman_active": true, "kinetic_energy": "N 72%, H 28%", "motion": "turns N₂H₄ groups"}, {"frequency_cm-1": 369, "symmetry": "Eu (⊥ c)", "relative_intensity": 0, "raman_active": false, "kinetic_energy": "N 59%, Ni 24%, H 16%", "motion": "stretches Ni–N"}, {"frequency_cm-1": 381, "symmetry": "A1g", "relative_intensity": null, "raman_active": true, "kinetic_energy": "N 88%", "motion": "shifts N₂H₄ groups"}, {"frequency_cm-1": 399, "symmetry": "A2u (∥ c)", "relative_intensity": 0, "raman_active": false, "kinetic_energy": "N 66%, H 33%", "motion": "turns N₂H₄ groups"}, {"frequency_cm-1": 402, "symmetry": "A2g", "relative_intensity": null, "raman_active": false, "kinetic_energy": "N 58%, H 42%", "motion": "turns N₂H₄ groups"}, {"frequency_cm-1": 427, "symmetry": "Eu (⊥ c)", "relative_intensity": 3, "raman_active": false, "kinetic_energy": "N 62%, H 22%, Ni 16%", "motion": "turns N₂H₄ groups"}, {"frequency_cm-1": 567, "symmetry": "A2g", "relative_intensity": null, "raman_active": false, "kinetic_energy": "H 68%, N 32%", "motion": "turns N₂H₄ groups"}, {"frequency_cm-1": 583, "symmetry": "A2u (∥ c)", "relative_intensity": 3, "raman_active": false, "kinetic_energy": "H 74%, N 25%", "motion": "turns N₂H₄ groups"}, {"frequency_cm-1": 615, "symmetry": "Eu (⊥ c)", "relative_intensity": 38, "raman_active": false, "kinetic_energy": "H 81%, N 16%"}, {"frequency_cm-1": 618, "symmetry": "Eg", "relative_intensity": null, "raman_active": true, "kinetic_energy": "H 84%, N 16%", "motion": "turns N₂H₄ groups"}, {"frequency_cm-1": 649, "symmetry": "A1g", "relative_intensity": null, "raman_active": true, "kinetic_energy": "H 94%", "motion": "bends N₂H₄ groups"}, {"frequency_cm-1": 662, "symmetry": "Eg", "relative_intensity": null, "raman_active": true, "kinetic_energy": "H 82%", "motion": "bends N₂H₄ groups"}, {"frequency_cm-1": 672, "symmetry": "Eu (⊥ c)", "relative_intensity": 1, "raman_active": false, "kinetic_energy": "H 81%"}, {"frequency_cm-1": 698, "symmetry": "A1u", "relative_intensity": null, "raman_active": false, "kinetic_energy": "H 89%", "motion": "bends N₂H₄ groups"}, {"frequency_cm-1": 726, "symmetry": "Eu (⊥ c)", "relative_intensity": 0, "raman_active": false, "kinetic_energy": "O 93%", "motion": "bends NO₃ groups"}, {"frequency_cm-1": 728, "symmetry": "Eg", "relative_intensity": null, "raman_active": true, "kinetic_energy": "O 92%", "motion": "bends NO₃ groups"}, {"frequency_cm-1": 730, "symmetry": "Eu (⊥ c)", "relative_intensity": 0, "raman_active": false, "kinetic_energy": "O 89%", "motion": "bends NO₃ groups"}, {"frequency_cm-1": 731, "symmetry": "Eg", "relative_intensity": null, "raman_active": true, "kinetic_energy": "O 90%", "motion": "bends NO₃ groups"}, {"frequency_cm-1": 814, "symmetry": "A2u (∥ c)", "relative_intensity": 0, "raman_active": false, "kinetic_energy": "N 77%, O 23%", "motion": "bends NO₃ groups"}, {"frequency_cm-1": 817, "symmetry": "A1g", "relative_intensity": null, "raman_active": true, "kinetic_energy": "N 78%, O 22%", "motion": "bends NO₃ groups"}, {"frequency_cm-1": 822, "symmetry": "A2g", "relative_intensity": null, "raman_active": false, "kinetic_energy": "N 77%, O 23%", "motion": "bends NO₃ groups"}, {"frequency_cm-1": 823, "symmetry": "A1u", "relative_intensity": null, "raman_active": false, "kinetic_energy": "N 77%, O 23%", "motion": "bends NO₃ groups"}, {"frequency_cm-1": 979, "symmetry": "Eg", "relative_intensity": null, "raman_active": true, "kinetic_energy": "N 94%", "motion": "stretches N–N"}, {"frequency_cm-1": 979, "symmetry": "A1u", "relative_intensity": null, "raman_active": false, "kinetic_energy": "N 95%", "motion": "stretches N–N"}, {"frequency_cm-1": 992, "symmetry": "Eu (⊥ c)", "relative_intensity": 0, "raman_active": false, "kinetic_energy": "N 95%", "motion": "stretches N–N"}, {"frequency_cm-1": 994, "symmetry": "A1g", "relative_intensity": null, "raman_active": true, "kinetic_energy": "N 96%", "motion": "stretches N–N"}, {"frequency_cm-1": 1073, "symmetry": "A2u (∥ c)", "relative_intensity": 0, "raman_active": false, "kinetic_energy": "O 100%", "motion": "stretches N–O symmetrically"}, {"frequency_cm-1": 1074, "symmetry": "A2g", "relative_intensity": null, "raman_active": false, "kinetic_energy": "O 100%", "motion": "stretches N–O symmetrically"}, {"frequency_cm-1": 1074, "symmetry": "A1u", "relative_intensity": null, "raman_active": false, "kinetic_energy": "O 100%", "motion": "stretches N–O symmetrically"}, {"frequency_cm-1": 1077, "symmetry": "A1g", "relative_intensity": null, "raman_active": true, "kinetic_energy": "O 100%", "motion": "stretches N–O symmetrically"}, {"frequency_cm-1": 1153, "symmetry": "Eg", "relative_intensity": null, "raman_active": true, "kinetic_energy": "H 94%", "motion": "bends N₂H₄ groups"}, {"frequency_cm-1": 1153, "symmetry": "Eu (⊥ c)", "relative_intensity": 2, "raman_active": false, "kinetic_energy": "H 91%", "motion": "bends N₂H₄ groups"}, {"frequency_cm-1": 1193, "symmetry": "A2g", "relative_intensity": null, "raman_active": false, "kinetic_energy": "H 97%", "motion": "bends N₂H₄ groups"}, {"frequency_cm-1": 1196, "symmetry": "A2u (∥ c)", "relative_intensity": 15, "raman_active": false, "kinetic_energy": "H 92%", "motion": "bends N₂H₄ groups"}, {"frequency_cm-1": 1217, "symmetry": "Eg", "relative_intensity": null, "raman_active": true, "kinetic_energy": "H 90%", "motion": "bends N₂H₄ groups"}, {"frequency_cm-1": 1234, "symmetry": "Eu (⊥ c)", "relative_intensity": 18, "raman_active": false, "kinetic_energy": "H 87%", "motion": "bends N₂H₄ groups"}, {"frequency_cm-1": 1242, "symmetry": "A1u", "relative_intensity": null, "raman_active": false, "kinetic_energy": "H 93%", "motion": "bends N₂H₄ groups"}, {"frequency_cm-1": 1261, "symmetry": "A1g", "relative_intensity": null, "raman_active": true, "kinetic_energy": "H 97%", "motion": "bends N₂H₄ groups"}, {"frequency_cm-1": 1334, "symmetry": "Eu (⊥ c)", "relative_intensity": 83, "raman_active": false, "kinetic_energy": "N 46%, H 41%"}, {"frequency_cm-1": 1356, "symmetry": "Eg", "relative_intensity": null, "raman_active": true, "kinetic_energy": "H 71%, N 27%", "motion": "bends N₂H₄ groups"}, {"frequency_cm-1": 1362, "symmetry": "A2u (∥ c)", "relative_intensity": 4, "raman_active": false, "kinetic_energy": "H 79%, N 21%", "motion": "bends N₂H₄ groups"}, {"frequency_cm-1": 1369, "symmetry": "Eg", "relative_intensity": null, "raman_active": true, "kinetic_energy": "N 62%, O 24%", "motion": "stretches N–O antisymmetrically"}, {"frequency_cm-1": 1370, "symmetry": "Eu (⊥ c)", "relative_intensity": 100, "raman_active": false, "kinetic_energy": "N 51%, H 31%, O 18%", "motion": "stretches N–O antisymmetrically"}, {"frequency_cm-1": 1370, "symmetry": "A2g", "relative_intensity": null, "raman_active": false, "kinetic_energy": "H 76%, N 24%", "motion": "bends N₂H₄ groups"}, {"frequency_cm-1": 1399, "symmetry": "Eu (⊥ c)", "relative_intensity": 7, "raman_active": false, "kinetic_energy": "N 49%, H 35%, O 17%", "motion": "stretches N–O antisymmetrically"}, {"frequency_cm-1": 1418, "symmetry": "A1g", "relative_intensity": null, "raman_active": true, "kinetic_energy": "H 80%, N 20%", "motion": "bends N₂H₄ groups"}, {"frequency_cm-1": 1426, "symmetry": "Eg", "relative_intensity": null, "raman_active": true, "kinetic_energy": "N 62%, O 25%", "motion": "stretches N–O antisymmetrically"}, {"frequency_cm-1": 1440, "symmetry": "A1u", "relative_intensity": null, "raman_active": false, "kinetic_energy": "H 82%, N 18%", "motion": "bends N₂H₄ groups"}, {"frequency_cm-1": 1450, "symmetry": "Eg", "relative_intensity": null, "raman_active": true, "kinetic_energy": "H 68%, N 27%", "motion": "bends N₂H₄ groups"}, {"frequency_cm-1": 1451, "symmetry": "Eu (⊥ c)", "relative_intensity": 7, "raman_active": false, "kinetic_energy": "H 67%, N 27%", "motion": "bends N₂H₄ groups"}, {"frequency_cm-1": 1623, "symmetry": "A2g", "relative_intensity": null, "raman_active": false, "kinetic_energy": "H 94%", "motion": "bends N₂H₄ groups"}, {"frequency_cm-1": 1635, "symmetry": "Eu (⊥ c)", "relative_intensity": 0, "raman_active": false, "kinetic_energy": "H 93%", "motion": "bends N₂H₄ groups"}, {"frequency_cm-1": 1649, "symmetry": "Eg", "relative_intensity": null, "raman_active": true, "kinetic_energy": "H 93%", "motion": "bends N₂H₄ groups"}, {"frequency_cm-1": 1666, "symmetry": "A2u (∥ c)", "relative_intensity": 2, "raman_active": false, "kinetic_energy": "H 94%", "motion": "bends N₂H₄ groups"}, {"frequency_cm-1": 1668, "symmetry": "A1g", "relative_intensity": null, "raman_active": true, "kinetic_energy": "H 95%", "motion": "bends N₂H₄ groups"}, {"frequency_cm-1": 1678, "symmetry": "Eu (⊥ c)", "relative_intensity": 12, "raman_active": false, "kinetic_energy": "H 93%", "motion": "bends N₂H₄ groups"}, {"frequency_cm-1": 1679, "symmetry": "Eg", "relative_intensity": null, "raman_active": true, "kinetic_energy": "H 94%", "motion": "bends N₂H₄ groups"}, {"frequency_cm-1": 1704, "symmetry": "A1u", "relative_intensity": null, "raman_active": false, "kinetic_energy": "H 96%", "motion": "bends N₂H₄ groups"}, {"frequency_cm-1": 3353, "symmetry": "Eu (⊥ c)", "relative_intensity": 10, "raman_active": false, "kinetic_energy": "H 95%", "motion": "stretches N–H"}, {"frequency_cm-1": 3354, "symmetry": "A2u (∥ c)", "relative_intensity": 2, "raman_active": false, "kinetic_energy": "H 95%", "motion": "stretches N–H"}, {"frequency_cm-1": 3356, "symmetry": "Eg", "relative_intensity": null, "raman_active": true, "kinetic_energy": "H 95%", "motion": "stretches N–H"}, {"frequency_cm-1": 3357, "symmetry": "Eu (⊥ c)", "relative_intensity": 55, "raman_active": false, "kinetic_energy": "H 95%", "motion": "stretches N–H"}, {"frequency_cm-1": 3358, "symmetry": "Eg", "relative_intensity": null, "raman_active": true, "kinetic_energy": "H 95%", "motion": "stretches N–H symmetrically"}, {"frequency_cm-1": 3360, "symmetry": "A2g", "relative_intensity": null, "raman_active": false, "kinetic_energy": "H 95%", "motion": "stretches N–H"}, {"frequency_cm-1": 3361, "symmetry": "A1u", "relative_intensity": null, "raman_active": false, "kinetic_energy": "H 95%", "motion": "stretches N–H"}, {"frequency_cm-1": 3374, "symmetry": "A1g", "relative_intensity": null, "raman_active": true, "kinetic_energy": "H 95%", "motion": "stretches N–H"}, {"frequency_cm-1": 3425, "symmetry": "Eu (⊥ c)", "relative_intensity": 4, "raman_active": false, "kinetic_energy": "H 92%", "motion": "stretches N–H antisymmetrically"}, {"frequency_cm-1": 3427, "symmetry": "Eg", "relative_intensity": null, "raman_active": true, "kinetic_energy": "H 92%", "motion": "stretches N–H antisymmetrically"}, {"frequency_cm-1": 3432, "symmetry": "A1g", "relative_intensity": null, "raman_active": true, "kinetic_energy": "H 93%", "motion": "stretches N–H"}, {"frequency_cm-1": 3434, "symmetry": "A1u", "relative_intensity": null, "raman_active": false, "kinetic_energy": "H 92%", "motion": "stretches N–H antisymmetrically"}, {"frequency_cm-1": 3442, "symmetry": "A2u (∥ c)", "relative_intensity": 9, "raman_active": false, "kinetic_energy": "H 92%", "motion": "stretches N–H antisymmetrically"}, {"frequency_cm-1": 3443, "symmetry": "A2g", "relative_intensity": null, "raman_active": false, "kinetic_energy": "H 92%", "motion": "stretches N–H antisymmetrically"}, {"frequency_cm-1": 3446, "symmetry": "Eu (⊥ c)", "relative_intensity": 35, "raman_active": false, "kinetic_energy": "H 93%", "motion": "stretches N–H"}, {"frequency_cm-1": 3448, "symmetry": "Eg", "relative_intensity": null, "raman_active": true, "kinetic_energy": "H 92%", "motion": "stretches N–H antisymmetrically"}]}, "ground_state": {"method": "r²SCAN+rVV10", "program": "dft", "energy_above_hull_meV_per_atom": 377, "magnetic_order": "antiferromagnetic"}, "notes_on_the_results": {"notes": ["The second strongest line, at 1334 cm⁻¹, is 83% as strong as the strongest, so a small error could make them change places.", "The Born charges, as means over directions and each element's atoms, are 1.49 for Ni, −1.13 for O, 0.16 for N and 0.34 for H. A line's dipole needn't follow from the mean Born charges, since their principal values run from −2.09 to −0.40 for O and from −0.64 to 2.95 for N."]}, "run_times": {"this_property": ["r²SCAN+rVV10 finite-difference Γ-point phonons with their ground state (54 atoms, 48 k-points, spin-polarised): 24 min on 16 vCPUs (Intel Xeon).", "r²SCAN+rVV10 single point with Berry-phase polarisation, 28 runs (54 atoms, 4×4×4 k-mesh, spin-polarised): 17 to 85 s each on 16 vCPUs (Intel Xeon), summing to 24 min.", "HSE06 single point (54 atoms, 18 k-points, spin-polarised): 86 s on 16 vCPUs (Intel Xeon).", "HSE06 DFPT permittivity and Born charges with their ground state (54 atoms, 18 k-points, further k-points of its own for the field's response, spin-polarised): 6.7 min on 32 vCPUs (Intel Xeon).", "Together these used 17 vCPU-hours."]}}